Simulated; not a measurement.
{"formula": "CuAlS2", "space_group": "P-4m2", "property": "point defect", "of": {"defect": "S vacancy"}, "method": {"name": "r²SCAN supercell at one k-point, searched from several starting structures in PBEsol, corrected for its size, and set against HSE06's band edges", "program": "VASP 6.6.1, with our DFT code for the band edges and the permittivity, and pydefect 0.10.1 for the correction", "known_error": "Seven anion vacancies' levels were 0.6 eV from measured ones on average; formation energies were 0.5 eV off for Schottky and Frenkel pairs, nearly all in halides, and a like calculation of neutral oxygen vacancies was 0.8 eV off."}, "notes": ["Charges from +2 to −4 were calculated, in a supercell of 48 atoms whose images lie 9.9 Å apart. There, at one mean-value k-point, away from Γ, VASP relaxed 19 defect structures with PBEsol, and then, with r²SCAN, the best at each charge that the defect held. A relaxation stops, often at its first step in the second functional, once it is predicted to gain under 4 meV more in the first or 8 meV in the second, and that gain is counted. One that runs out of steps may have up to 50 meV left. The size correction (after Kumagai and Oba) uses a static permittivity of 7.7 to 8.2 by axis.", "The remaining notes are on the crystal's structure and ground state.", "r²SCAN puts Cu's and Ag's filled d levels too high, so such a compound's gap is typically 0.6 to 1.1 eV too narrow, and can close."], "caution": "Some of these results are doubtful; see the notes after them.", "values": {"host_band_gap_eV": 2.76, "stable_charges": [2, 0, -1], "transition_levels": [{"charges": "+2/0", "above_valence_band_eV": 0.39, "below_conduction_band_eV": 2.37}, {"charges": "0/-1", "above_valence_band_eV": 1.74, "below_conduction_band_eV": 1.02}], "formation_energy_with_fermi_level_at_valence_band_top_eV": {"+2": 1.44, "0": 2.22, "-1": 3.96, "-2": 7.11, "-3": 10.38}, "formation_energy_with_fermi_level_in_mid_gap_eV": 2.22, "growth_for_these_energies": {"favours_the_defect": "most", "chemical_potentials_from_elements_at_0_K_eV": {"S": -1.34}, "in_equilibrium_with": ["elemental Cu", "solid CuAl₅S₈ from the Materials Project"]}, "opposite_growth": {"chemical_potentials_from_elements_at_0_K_eV": {"S": 0.0}, "in_equilibrium_with": ["elemental S"], "adds_to_formation_energy_eV": 1.34}, "unpaired_electrons": {"+2": 0, "0": 0, "-1": 1}, "capture_of_a_carrier": {"charge_before": -1, "captures": "hole", "zero_phonon_line_eV": 1.74, "relaxation_energy_eV": 0.31, "mean_phonon_energy_meV": 32, "huang_rhys_factor": 9.7, "classical_barrier_to_nonradiative_capture_eV": 1.68, "emission_peak_if_radiative_eV": 1.43, "emission_width_at_300_K_eV": 0.31}}, "structure": {"cell": {"a": 3.709, "c": 5.326}, "sites": [["Cu", "1a", 0, 0, 0], ["Al", "1c", 0.5, 0.5, 0.5], ["S", "2g", 0, 0.5, 0.2529]], "relaxed_in": "r²SCAN", "starting_structure": "a calculated one from the Open Quantum Materials Database"}, "ground_state": {"method": "r²SCAN", "program": "our DFT code", "energy_above_hull_meV_per_atom": 13, "magnetic_order": "none"}, "notes_on_the_results": {"notes": ["Aligned by the mean electrostatic potential, HSE06's valence-band top lies 0.79 eV below r²SCAN's, and its conduction-band bottom level with r²SCAN's, whose gap is 1.97 eV with the supercell's settings. Unless it is said below, a deep level stays put while those edges move, so its depth changes by that edge's shift.", "The level (+2/0) takes more than one electron at once (negative U), and there the charge +1 lies 1.12 eV higher.", "At a charge of +2, one Al atom nearby moves 1.0 Å away from the site, and then has 3 S at 2.22 Å, while one other Al atom moves 1.0 Å away from the site. At a charge of 0, its 2 nearest Al (at first 2.27 Å away) move about 0.25 Å inwards, and its 2 nearest Cu (at first 2.29 Å away) move about 0.8 Å inwards. At a charge of −1, with one unpaired electron and 64% of the atoms' spin on two Cu and two Al, one Cu atom nearby moves 1.1 Å towards the site, and then has 1 Cu at 2.38 Å, 2 S at 2.38 to 2.84 Å and 2 Al at 2.59 to 2.62 Å, while one other Cu atom moves 1.1 Å towards the site.", "At a charge of −2 it or the atoms near it can rearrange, but the best such structure that was found misses being stable by 0.39 eV where it comes nearest: its 2 nearest Al (at first 2.27 Å away) move by 0.2 to 0.8 Å inwards, and its 2 nearest Cu (at first 2.29 Å away) move about 0.65 Å inwards.", "At a charge of −1 the defect can capture a hole from the valence-band top, which frees 1.74 eV. The atoms then move, by 4.0 amu^½ Å in mass-weighted distance, and give 0.31 eV to phonons, so the emission peaks at 1.43 eV. Of that relaxation, 0.08 eV is the correction for the cell's size, mostly for the ions' polarisation beyond it. The motion and its forces are only those within the cell. By the forces that set off that motion, the phonons' mean energy is 32 meV, and so the Huang–Rhys factor is 9.7. That makes the band 0.23 eV wide at half its height in the cold, and 0.31 eV at 300 K. The two states' parabolas cross 1.7 eV up, which is the classical barrier to capture without light. Any error in HSE06's gap passes into these energies. Stiff modes rule the phonons' mean energy, so the Huang–Rhys factor is a lower bound. In our tests in GaN, this method's emission peaks were 0.15 to 0.9 eV too low.", "With the Fermi level at the valence-band top, the formation energy is 2.95 eV at a charge of +1 and 14.63 eV at −4. By these runs those charges are never stable, and in a larger cell the defect may not keep −4.", "The size correction reaches 2.6 eV, so the energy at a charge of −3 is less sure. The level (+2/0) lies inside r²SCAN's own valence band, and would leave the gap if it moved with that edge to HSE06's. Only the nearest neighbours are listed, so longer bonds may be left out. HSE06 often makes so wide a gap too narrow, by a few tenths of an eV or, in the widest, by over 2 eV, so levels may lie further from one edge or both than is given, and one just inside the true gap may be missed. The edges' error also passes into the formation energies of charged states, and of those with a shallow or localised carrier.", "The remaining notes are on the crystal's structure and ground state.", "The crystal lies 13 meV per atom above another structure of this formula, a measured one (COD 9009930) in space group I-42d."]}, "run_times": {"this_property": ["Our DFT code, r²SCAN single point (4 atoms, 108 k-points): 5 s on 4 vCPUs (AMD EPYC).", "Our DFT code, HSE06 single point with band energies (4 atoms, 108 k-points, bands at 1 k-point): 11 s on 16 vCPUs (AMD EPYC).", "Our DFT code, r²SCAN single point with band energies (4 atoms, 256 k-points, bands at 4 k-points): 6 s on 4 vCPUs (AMD EPYC).", "Our DFT code, r²SCAN DFPT Γ-point phonons, permittivity and Born charges with their ground state (4 atoms, 192 k-points, further k-points of its own for the field's response): 41 s on 4 vCPUs (AMD EPYC).", "pydefect, finite-size charge corrections, 23 runs: 1 to 3 s each on 4 vCPUs (Intel Xeon), summing to 46 s.", "Its runs, timed or not, include those on the perfect crystal, and any on an element, but not those behind its hull of competing phases."]}}